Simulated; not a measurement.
{"material": "amorphous Pb₃₈Nb₃₂Bi₃₀ oxide", "family": "optical oxide films and glasses", "design": {"base": "Bi", "second": "Nb", "second_percent": 32, "third": "Pb", "third_percent": 38, "fourth": null, "fourth_percent": 0}, "nominal_atomic_percent": {"Bi": 11.41, "Nb": 12.17, "O": 61.98, "Pb": 14.45}, "method": "One cell of this glass, which learned potentials quenched from the melt and DFT then relaxed. One cell's values scatter about the glass's. Springs kept the hot anions from pairing. So fast a quench leaves more disorder than a real glass has, and the composition may really crystallise or unmix. VASP then calculated the cells in r²SCAN+rVV10 at one k-point, without spin. A cell counts as relaxed if no force is over 0.15 eV/Å. A learned potential proposes how the ions follow a strain or a field, and directions in which it slides are pinned. That can leave one cell's modulus a fifth too high. The moduli are Voigt's averages, an upper bound. Neighbours are counted within 1.32 times the cation's usual distance to its three nearest anions, and their means are over the cations. The mean bond length averages each kind of bond's median. The formation energy is from the elements' crystals and molecules, whose runs had their own cutoff and k-meshes, with no correction. The electrons' responses are plain r²SCAN's. The spectrum is of independent electrons on a finer mesh, with the empty bands raised by HSE06's shift. Tauc's line is fitted where α is 30,000 to 200,000 per cm, and no gap is given where it ends well below the cells' lowest transitions. The index is at 633 nm, from ε∞ in a finite field, with that spectrum's dispersion.", "check_against_measurements": {"summary": "Against measurements on dense films and bulk glasses of oxides and oxynitrides, this method's mean error, and its root-mean-square error in a change, were: density 1% low and 5% (45 cases); Young's modulus 18% low and 21% (29 cases); index 1% high and 3% (34 cases); dielectric constant κ 3% low and 37% (76 cases); Tauc gap 13% low and 23% (31 cases, and 1 with no value). Over amorphous materials of all sorts, they were 1% high and 2% for 50 bond lengths, and 1% high and 13% for 53 coordination numbers. No formation energy or thermal conductivity was compared.", "properties": {"density": {"bar": "met", "least_change_taken_as_resolved": "12%"}, "Young's modulus": {"bar": "missed, with an error in a change of 21% (23% among films), against a bar of 11% and 64% for predicting no change", "least_change_taken_as_resolved": "26%"}, "refractive index": {"bar": "missed, with an error in a change of 4.1% among films, against a bar of 3.5% and 19% for predicting no change", "least_change_taken_as_resolved": "7%"}, "dielectric constant κ": {"bar": "missed, with an error in a change of 37% (45% among films), against a bar of 15% and 90% for predicting no change", "least_change_taken_as_resolved": "57%"}, "Tauc gap": {"bar": "missed, with an error in a change of 23%, against a bar of 9% and 39% for predicting no change", "least_change_taken_as_resolved": "26%"}, "mean bond length": {"bar": "missed, with an error in a change of 2.7% among films, against a bar of 2% and 22% for predicting no change", "least_change_taken_as_resolved": "4%"}, "mean coordination number": {"bar": "missed, with an error in a change of 13% (15% among films), against a bar of 10% and 69% for predicting no change", "least_change_taken_as_resolved": "17%"}}}, "atoms_in_the_cell": {"Bi": 11, "Nb": 13, "O": 63, "Pb": 14}, "density_g_per_cm3": 7.046, "youngs_modulus_gpa": 39.385, "mean_coordination": 5.395, "mean_bond_length_angstrom": 2.227, "formation_energy_ev_per_atom": -2.023, "bulk_modulus_gpa": 33.447, "shear_modulus_gpa": 15.105, "hse06_gap_between_levels_at_gamma_ev": 3.702, "failures": ["It gave no response to a field. Its Born charges missed their sum rule by over 0.1 e an atom, as a stalled run's can, and it is left out."], "structure_from_the_learned_potential": {"cubic_cell_side_angstrom": 12.233, "positions_angstrom": {"Bi": [[10.761, 7.49, 3.32], [2.24, 2.135, 2.962], [12.137, 7.12, 7.639], [8.892, 7.331, 10.007], [11.32, 9.616, 11.671], [7.055, 1.449, 9.617], [10.434, 10.108, 5.702], [11.591, 11.631, 2.857], [5.951, 7.005, 7.482], [8.492, 11.688, 12.165], [0.128, 0.682, 6.07]], "Nb": [[2.839, 6.697, 5.596], [4.914, 1.169, 6.421], [2.222, 3.463, 11.753], [7.089, 3.97, 7.623], [12.042, 4.005, 1.42], [7.615, 8.45, 1.24], [11.745, 5.884, 11.068], [7.163, 2.1, 2.152], [10.023, 11.217, 9.077], [4.558, 8.597, 1.393], [9.469, 6.313, 6.223], [2.426, 10.864, 1.216], [4.666, 0.908, 0.645]], "O": [[0.336, 10.624, 5.704], [7.797, 3.794, 2.64], [5.976, 8.921, 0.164], [2.029, 6.462, 7.273], [8.814, 4.518, 6.599], [10.677, 12.074, 7.56], [7.846, 2.14, 0.402], [5.02, 1.186, 11.03], [3.074, 4.792, 10.73], [3.891, 11.491, 0.047], [10.906, 7.805, 10.555], [0.911, 2.246, 1.092], [10.66, 0.02, 4.827], [8.344, 2.642, 8.296], [1.917, 2.03, 10.574], [8.799, 10.09, 8.297], [3.842, 2.015, 5.109], [8.299, 7.285, 0.002], [3.922, 6.878, 1.494], [5.843, 3.231, 8.952], [9.88, 5.485, 10.539], [8.729, 7.65, 2.719], [8.32, 10.13, 1.469], [12.128, 4.079, 3.255], [10.692, 7.771, 5.431], [3.14, 0.439, 2.045], [9.334, 10.021, 11.0], [7.824, 0.922, 3.49], [0.826, 0.927, 3.935], [9.805, 7.102, 7.943], [4.036, 9.945, 2.566], [5.315, 11.818, 5.538], [0.198, 4.084, 11.406], [6.19, 8.072, 2.526], [3.093, 5.126, 4.692], [6.521, 0.326, 7.902], [2.777, 9.114, 0.506], [3.72, 0.952, 7.783], [0.87, 6.989, 11.754], [1.3, 10.491, 2.782], [4.432, 7.575, 5.961], [11.695, 10.649, 9.886], [0.285, 5.838, 9.303], [1.793, 7.887, 4.64], [6.257, 0.185, 1.29], [6.287, 2.572, 6.275], [5.9, 5.136, 6.478], [8.069, 10.977, 5.51], [5.318, 2.314, 2.222], [10.538, 2.923, 1.053], [7.848, 7.168, 5.851], [11.124, 2.495, 6.128], [11.391, 5.45, 6.667], [1.024, 11.493, 0.22], [7.312, 5.497, 8.743], [1.73, 4.64, 1.157], [3.612, 2.669, 0.437], [11.162, 5.639, 0.886], [9.231, 0.373, 10.023], [4.674, 6.336, 9.08], [9.684, 5.694, 4.286], [10.468, 11.836, 0.601], [10.687, 9.741, 3.558]], "Pb": [[1.692, 6.864, 1.66], [10.193, 3.417, 4.217], [8.838, 4.308, 0.408], [11.87, 1.133, 11.7], [6.748, 10.426, 7.2], [4.997, 3.892, 4.515], [8.627, 0.947, 5.809], [3.166, 0.267, 9.888], [6.596, 11.11, 3.635], [5.456, 4.867, 10.518], [7.296, 6.205, 3.777], [2.337, 10.123, 4.791], [10.739, 3.607, 7.99], [2.578, 6.837, 9.751]]}}, "structure_relaxed_by_dft": {"cubic_cell_side_angstrom": 12.045, "positions_angstrom": {"Bi": [[10.67, 7.306, 3.288], [2.162, 2.142, 2.988], [0.012, 6.647, 7.188], [8.816, 7.421, 9.729], [11.145, 9.533, 11.771], [7.036, 1.698, 9.616], [10.246, 9.772, 5.823], [11.229, 11.436, 2.911], [5.612, 7.038, 7.262], [8.117, 11.387, 12.038], [0.234, 0.511, 6.131]], "Nb": [[2.607, 6.285, 5.173], [4.783, 1.125, 6.43], [2.23, 3.404, 11.599], [6.938, 4.037, 7.377], [11.896, 4.076, 1.482], [7.464, 8.266, 1.057], [11.622, 5.853, 10.821], [7.272, 2.006, 2.155], [9.886, 10.978, 9.11], [4.497, 8.973, 0.692], [9.044, 6.227, 6.289], [2.235, 10.751, 1.277], [4.689, 0.848, 0.77]], "O": [[0.385, 10.249, 5.816], [7.758, 3.717, 2.691], [6.187, 9.364, 11.916], [1.579, 5.275, 6.298], [8.251, 4.409, 5.92], [10.635, 11.725, 7.591], [7.88, 1.973, 0.408], [5.047, 1.012, 10.967], [3.092, 4.806, 10.671], [4.057, 11.063, 0.26], [10.801, 7.724, 10.53], [0.926, 2.283, 1.129], [10.532, 11.93, 4.943], [8.336, 2.838, 8.138], [1.903, 2.003, 10.391], [8.694, 9.806, 8.311], [3.762, 1.971, 5.069], [7.84, 6.971, 11.815], [4.024, 7.227, 12.042], [5.977, 3.643, 9.012], [9.762, 5.391, 10.326], [8.611, 7.405, 2.403], [8.228, 9.939, 1.6], [0.001, 4.299, 3.308], [10.605, 7.47, 5.447], [3.106, 0.41, 2.035], [9.155, 9.721, 10.929], [7.959, 0.804, 3.469], [0.754, 0.881, 3.917], [9.891, 7.177, 7.798], [3.799, 9.518, 2.333], [5.249, 11.599, 5.596], [0.224, 4.051, 11.317], [5.86, 7.898, 1.929], [3.428, 5.292, 3.852], [6.349, 0.484, 7.991], [2.477, 9.249, 0.128], [3.516, 0.894, 7.736], [0.954, 6.876, 11.671], [1.12, 10.221, 2.762], [3.696, 7.421, 6.201], [11.556, 10.571, 9.999], [0.408, 5.74, 9.152], [1.463, 7.523, 4.376], [6.278, 0.091, 1.453], [6.149, 2.544, 6.286], [5.456, 5.089, 6.459], [7.989, 10.795, 5.663], [5.376, 2.236, 2.227], [10.431, 2.925, 1.245], [7.727, 7.347, 5.598], [10.946, 2.228, 6.335], [10.774, 5.008, 6.675], [0.898, 11.561, 0.34], [7.638, 5.823, 7.903], [1.816, 4.6, 1.211], [3.621, 2.577, 0.47], [10.909, 5.638, 0.891], [8.997, 0.371, 9.862], [4.886, 6.604, 9.217], [9.451, 5.706, 4.218], [10.178, 11.622, 0.609], [10.381, 9.507, 3.639]], "Pb": [[2.207, 6.779, 1.569], [10.151, 3.491, 4.424], [8.806, 4.521, 0.364], [11.462, 1.256, 11.623], [6.598, 10.359, 7.335], [5.08, 3.717, 4.316], [8.62, 0.976, 5.879], [3.075, 0.184, 9.813], [6.755, 10.802, 3.683], [5.377, 5.16, 10.782], [7.25, 6.038, 3.631], [2.258, 9.679, 4.753], [10.681, 3.302, 8.234], [2.672, 7.112, 10.034]]}}, "run_times": ["melt and quench on the learned potential PET-MAD-S 1.6 (with VASP's single points, to correct its pressure), 6 runs (101 to 102 atoms): 4,554 to 9,589 s each on 4 vCPUs (AMD EPYC, Intel Xeon).", "r²SCAN+rVV10 relaxation in VASP, 6 runs (101 to 102 atoms): 917 to 3,108 s each on 16 vCPUs (AMD EPYC, Intel Xeon).", "r²SCAN response to a field in VASP, with no result: 20,290 s on 16 vCPUs (AMD EPYC).", "r²SCAN+rVV10 elastic constants in VASP, 6 runs (101 to 102 atoms): 1,382 to 2,046 s each on 16 vCPUs (AMD EPYC, Intel Xeon).", "HSE06 levels in VASP, 4 runs (101 to 102 atoms): 337 to 586 s each on 16 vCPUs (AMD EPYC, Intel Xeon).", "r²SCAN optical spectrum in VASP, 4 runs (101 to 102 atoms): 1,023 to 1,233 s each on 16 vCPUs (AMD EPYC).", "r²SCAN response to a field in VASP, 3 runs (101 to 102 atoms): 2,780 to 15,254 s each on 16 vCPUs (AMD EPYC).", "a step, with no result, 2 runs: 8,698 to 10,528 s each on 16 vCPUs (AMD EPYC).", "r²SCAN+rVV10 force constants in VASP (102 atoms): 1,048 s on 16 vCPUs (Intel Xeon)."]}